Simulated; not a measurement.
{"formula": "SrErCuS3", "space_group": "Cmcm", "property": "Bader charges", "method": {"name": "r²SCAN, with Bader's analysis of the density", "program": "our DFT code", "known_error": "In our tests on ten compounds of lanthanides with 4f in the core, our DFT code's charge on the lanthanide was 0.03 to 0.08 e higher than VASP's, and no other element's differed by more."}, "notes": ["A Bader charge is not an oxidation state: in a salt it's usually smaller, and in an alloy it also counts how the atoms share the space.", "Our own script averages the atoms' charges, and gives any maximum of the density on a bond between two like atoms of a non-metal or metalloid to those atoms.", "The remaining notes are on the crystal's structure and ground state.", "Er is calculated as trivalent, with its 4f electrons held in the core, so their moment and levels are left out. Its PAW file is pslibrary's, regenerated with an added f projector that was set by agreement with VASP.", "r²SCAN puts Cu's and Ag's filled d levels too high, so such a compound's gap is typically 0.6 to 1.1 eV too narrow, and can close."], "values": {"mean_charges_e": {"Sr": 1.56, "Er": 1.94, "Cu": 0.39, "S": -1.3}, "mean_basin_volumes_Å3": {"Sr": 18.6, "Er": 14.3, "Cu": 13.0, "S": 27.5}}, "structure": {"cell": {"a": 3.91, "b": 12.998, "c": 10.105}, "sites": [["Sr", "4c", 0, 0.2517, 0.25], ["Er", "4a", 0, 0, 0], ["Cu", "4c", 0, 0.5277, 0.25], ["S", "4c", 0, 0.9249, 0.25], ["S", "8f", 0, 0.3646, 0.5675]], "relaxed_in": "r²SCAN", "starting_structure": "a measured one from the Crystallography Open Database"}, "ground_state": {"method": "r²SCAN", "program": "our DFT code", "energy_above_hull_meV_per_atom": 0, "magnetic_order_without_4f_moments": "none"}, "run_times": {"this_property": ["Our DFT code, r²SCAN single point with Bader charges (12 atoms, 180 k-points): 26 s on 4 vCPUs (AMD EPYC)."]}}